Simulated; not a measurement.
{"formula": "Al4SiC4", "space_group": "P6_3mc", "property": "core-level shift in X-ray photoemission", "of": {"line": "Si 2p", "reference": "silicon, in space group 227"}, "method": {"name": "r²SCAN without spin–orbit coupling, with a core electron taken out of one atom in a supercell of 162 atoms, and the valence electrons relaxed (ΔSCF). Our own script subtracts the reference crystal's result", "program": "VASP 6.6.1, with our DFT code and pydefect 0.10.1 for a charged supercell's images", "known_error": "In our tests on 31 lines of mostly covalent crystals with a gap and no oxygen or halogen, it missed the measured shifts by 0.3 eV on average, usually too high, and by about 0.9 in diamond, AlN and ZnS, while in ionic oxides most shifts were about 1 eV too high."}, "notes": ["The hole leaves the supercell charged. The screening part includes a correction of +0.17 eV for its periodic images, with the electrons' permittivity of 6.8 to 7.8 that our DFT code gives in r²SCAN.", "Counted from the valence band's top, as the known error's measurements of such crystals are too, a shift tells as much of that top as of the atom's charge. Counted from the Fermi level, as most spectra are, the line would lie higher by up to that top's real distance from the conduction band. The top is r²SCAN's, whose error differs between kinds of state, so a small shift between two crystals with unlike tops may be the functional's.", "The reference is counted from its valence band's top, so the shift is higher than it would be from its Fermi level, by up to its gap. The reference's hole is corrected for its periodic images, and that is subtracted with it.", "A positive shift is a higher binding energy than the reference's. The initial-state part is from the level's depth in the ground state, and the screening part is positive where the hole is screened less well than in the reference. Satellites, vibrations and surfaces are left out.", "The level's depth is from the crystal's own cell, and the screening part from two runs of the supercell with the same settings, with the hole and without. There the hole's atom is a species of its own, and the others may have softer PAW files.", "The reference was calculated at its measured structure.", "The remaining notes are on the crystal's structure and ground state.", "The gap in r²SCAN is typically 20 to 30% too narrow, by our tests."], "caution": "The crystal's structure or ground state is in some doubt; see the notes after the results.", "values": {"binding_energy_from_the_valence_band_top_eV": 99.86, "binding_energy_shift_eV": 1.07, "initial_state_part_eV": 0.4, "screening_part_eV": 0.67, "counted_from": "the valence band's top", "reference_counted_from": "the valence band's top"}, "structure": {"cell": {"a": 3.276, "c": 21.689}, "sites": [["Al", "2a", 0, 0, 0], ["Al", "2b", "1/3", "2/3", 0.0849], ["Al", "2b", "1/3", "2/3", 0.3035], ["Al", "2b", "1/3", "2/3", 0.8956], ["Si", "2a", 0, 0, 0.1858], ["C", "2a", 0, 0, 0.1], ["C", "2a", 0, 0, 0.3488], ["C", "2b", "1/3", "2/3", 0.2132], ["C", "2b", "1/3", "2/3", 0.9836]], "relaxed_in": "r²SCAN", "starting_structure": "a measured one from the Crystallography Open Database"}, "ground_state": {"method": "r²SCAN", "program": "our DFT code", "energy_above_hull_meV_per_atom": 51, "magnetic_order": "none"}, "notes_on_the_results": {"notes": ["The remaining notes are on the crystal's structure and ground state.", "Learned potentials relaxed some other structures of this formula and put them higher, and DFT didn't calculate them, so one may still be lower."]}, "run_times": {"this_property": ["Our DFT code, r²SCAN DFPT permittivity and Born charges with their ground state (18 atoms, 162 k-points, 162-point k-mesh for the density and further k-points of its own for the field's response): 13 s on 16 vCPUs (AMD EPYC).", "Our DFT code, r²SCAN DFPT permittivity and Born charges with their ground state (2 atoms, 9×9×9 k-mesh, 9×9×9 k-mesh for the density and further k-points of its own for the field's response): 3 s on 4 vCPUs (AMD EPYC).", "pydefect, image-charge correction, 2 runs: 2 s each on 4 vCPUs.", "Its runs, timed or not, include those on its reference."]}}